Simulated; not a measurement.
{"formula": "YVMnGe2", "space_group": "I-4m2", "property": "optical response and colour of a metal", "method": {"name": "r²SCAN", "program": "dft", "known_error": "In our tests on 21 metals, its reflectance near 633 nm missed the measured one by 4 percentage points in the median, but by 19 to 28 in copper, TiN and AuAl₂, and in an earlier test by 38 in VN."}, "notes": ["The spectrum is that of independent particles, without local fields or spin–orbit coupling. The free electrons' damping isn't calculated, but taken as 0.1 eV. The transitions between bands are smeared by 0.1 eV, and their lifetimes, which would smooth peaks and dips, are left out.", "A reflectance is a flat surface's at normal incidence, and the colour is that of its mirror reflection in daylight. They and ε are means over polarisations. The film is free-standing and has that mean ε, and the sunlight is AM1.5G. The sphere is far smaller than the wavelength, and a value for a range is a mean over photon energy.", "These are the figures of the magnetic order that is given, and can change much with that order. The plasma energy and colour can be far off if the moments are false.", "The lowest plasmon is taken as the first energy at which ε₁ rises through zero with an ε₂ under 2, or under 5 if that zero is sharp. The strongest peak of energy loss can lie far higher. Over 8 eV ε₁ often grazes zero, so the plasmon can be many eV wide, and another zero could have counted. Its energy hasn't been tested against measurement.", "The remaining notes are on the crystal's structure and ground state.", "r²SCAN can give a metal moments that are too large, or that the real one lacks, and can choose the wrong order."], "structure": {"cell": {"a": 4.025, "c": 11.103}, "sites": [["Y", "2a", 0, 0, 0], ["V", "2c", 0, 0.5, 0.25], ["Mn", "2d", 0, 0.5, 0.75], ["Ge", "4e", 0, 0, 0.3879]], "relaxed_in": "r²SCAN", "starting_structure": "a calculated one from the Alexandria database"}, "values": {"unscreened_plasma_energy_of_free_electrons_eV": 2.4, "least_unscreened_plasma_energy_over_polarisations_eV": 2.28, "polarisation_of_plasmon_and_onset": "none, as they are those of the mean ε", "lowest_plasmon_eV": 16.32, "interband_onset_eV": null, "reflectance_percent": {"450 nm": 44, "550 nm": 50, "633 nm": 47, "650 nm": 48}, "permittivity_at_633_nm": {"ε1": 9.1, "ε2": 19}, "interband_ε2": {"0.5 eV": 34, "0.75 eV": 19, "1 eV": 18, "1.25 eV": 19, "1.5 eV": 17, "2 eV": 19, "3 eV": 13, "5 eV": 8.4}, "colour_CIELAB": {"L*": 75, "a*": -3, "b*": 5, "C*": 5}, "sunlight_absorbed_by_an_opaque_piece_percent": 52, "daylight_through_a_10_nm_film_percent": 23, "width_of_hyperbolic_range_eV": 0.0, "absorption_of_a_small_sphere_in_water_um2_per_um3": {"400 to 700 nm": 13, "700 to 1350 nm": 4.9}, "mean_interband_ε2_from_800_to_2500_nm": 20}, "ground_state": {"method": "r²SCAN", "program": "dft", "energy_above_hull_meV_per_atom": 0, "magnetic_order": "ferrimagnetic"}, "notes_on_the_results": {"notes": ["The free electrons' plasma energy is 2.40 eV (2.5 across c and 2.3 along c). The mean ε₁ first rises through zero at 0.63 eV, but with an ε₂ of 25 that is too damped to count as a plasmon. The lowest zero that is sharp, or has little loss, is the plasmon at 16.32 eV.", "The mean ε₂ of the transitions between bands is already over 1 at 0.3 eV, the lowest energy that is looked at, so no onset is given. A clear window, in which it stays under 1 just above the plasmon, is looked for only where the plasmon lies under 5 eV.", "At 633 nm, depending on the polarisation, it reflects 46% across c and 51% along c, a contrast of 5 points.", "The absorption of a small sphere of it in water has no strong, clear peak between 0.5 and 5 eV, but rises to 54 μm² per μm³ by 5 eV. The sphere's plasmon needs ε₁ near −3.5 and a small ε₂.", "From 4.24 eV to 5.33 eV, ε₁ is negative for one polarisation and positive for another, and that is the widest of several such stretches. But to count as hyperbolic it has to be larger in size than ε₂ in both, and no such range is 0.05 eV wide. Within that stretch it comes nearest at 4.44 eV, where ε is 1.4 + 10i across c and −1.6 + 12i along c."]}, "run_times": {"this_property": ["r²SCAN single point with independent-particle optics (5 atoms, 972 k-points, 486-point k-mesh for the optics, 77 bands, k·p interpolation between the k-points, spin-polarised): 88 s on 4 vCPUs (AMD EPYC)."]}}